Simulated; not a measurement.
{"formula": "Co3Pd2Ga8", "space_group": "Cmmm", "property": "magnetic ground state among collinear orders", "method": {"name": "r²SCAN", "program": "dft", "known_error": "On metals of V to Ni other than oxides and halides in our tests, it told rightly whether a magnet has a net moment or is an antiferromagnet in 82 of 96, made strong magnets' net moments 14% too large on average, and gave moments to 13 of 22 that have no magnetic order. Its competing phases and elements may have used any of our builds. Put on one zero, their energies agreed within 0.13 meV per atom in nine of ten, but about one magnetic run in fifty ended in another state."}, "notes": ["The moments are spins alone, and a site's is that within a sphere whose radius is about 0.4 of its atom's shortest bond.", "A label such as Co1 counts that element's sites, in the structure's order.", "Moments that are too large can reverse the polarisation's sign, as they do in iron.", "r²SCAN puts the magnetic metals Cr, Fe and Co too low in energy beside many of their compounds, so one that has been made can seem unstable, most of all where that element is among its competing phases.", "In our tests r²SCAN made most magnetic metals' net moments too large, a few by over half. A weak moment can be several times too large, and even a large one may not be real."], "caution": "Some of these results are doubtful; see the notes after them.", "structure": {"cell": {"a": 8.035, "b": 11.83, "c": 4.043}, "sites": [["Co", "2a", 0, 0, 0], ["Co", "4h", 0.2406, 0, 0.5], ["Pd", "4i", 0, 0.2458, 0], ["Ga", "4j", 0, 0.1209, 0.5], ["Ga", "4j", 0, 0.3884, 0.5], ["Ga", "8p", 0.2378, 0.3857, 0]], "relaxed_in": "r²SCAN", "starting_structure": "a calculated one from the Alexandria database"}, "values": {"magnetic_order": "ferrimagnetic", "kind_of_order_is_decided_in_this_method": false, "net_moment_μB_per_formula_unit": 0.09, "magnetisation_T": 0.005, "site_moments_μB": {"Co1": -0.27, "Co2": 0.17}, "spin_polarisation_at_fermi_level_percent": -13, "list_of_orders": [{"order": "the ground state's order (spins opposed in all of the Co1–Co2 pairs at 2.80 Å)", "energy_meV_per_magnetic_atom": 0}, {"order": "no moments", "energy_meV_per_magnetic_atom": 0.1}]}, "ground_state": {"method": "r²SCAN", "program": "dft", "energy_above_hull_meV_per_atom": 53}, "notes_on_the_results": {"notes": ["Another order lies about as low in the rougher runs, and the net moment is small, so the kind of order isn't decided.", "By their coarse meshes of k-points, the list's energies can be several meV off.", "The polarisation is averaged over about 0.1 eV, and is negative since it favours the minority spin.", "Spins are opposed in all of the Co1–Co2 pairs at 2.80 Å and in none of the Co2–Co2 pairs at 3.87 Å. DFT often gives a metal weak moments that the real one lacks, so this one's may not be real.", "This is the lowest state found from 14 collinear starts. The list's distances and energies, per Co, are from rougher runs with fewer k-points, on the structure relaxed from parallel spins. Some spins of a parallel start turned over by themselves, so there is no relaxed parallel state to compare with."]}}